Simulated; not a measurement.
{"material": "amorphous Hf₀.₇Al₀.₃O₁.₈₅ on GaAs", "family": "amorphous insulators on silicon, germanium and other cubic channels", "design": {"channel": "GaAs", "host": "Hf", "guest": "Al", "share": 0.3, "nitrogen": 0}, "what": "one periodic stack of amorphous Hf₀.₇Al₀.₃O₁.₈₅ and GaAs(001), with two interfaces", "formula": "Al14Ga48Hf33As40O99", "method": "A stack is periodic, with two abrupt interfaces on GaAs(001), and has no native oxide, interlayer, hydrogen or fixed charge. Both of the channel's faces end in Ga. The insulator has just enough extra anions to take the electrons of the faces' cut bonds. The insulator was melted and quenched between the faces by the learned potential PET-MAD, with every mass set to 25 u, under restraints that keep the channel whole, its back bonds free of anions, the anions apart and the film unpolarised. Then r²SCAN relaxed it for up to about eight steps at one k-point, with the channel's inner planes held, and lined up the two sides by the potentials at their atoms. The insulator's edges are medians over 6 cells of the glass alone, which PET-MAD quenched and r²SCAN relaxed. They are from PBE0 with 1/ε∞ of exact exchange, in one snapshot of PET-MAD's zero-point and 300 K vibrations. The channel's edges are HSE06's at r²SCAN's lattice, with the valence edge raised as spin–orbit coupling raises r²SCAN's. The code is our DFT code, but for the channel's lattice and spin–orbit shift and the glass's ε∞, which are VASP's.", "check_against_measurements": {"summary": "This method failed its check, against internal photoemission from one group on 12 channels and photoemission from seven groups on silicon. Between channels, a change in the insulator's conduction edge over the channel's valence edge was 0.68 eV off (root mean square), where 0.5 was allowed and predicting no change gives 0.70. A change of insulator was 0.69 eV off for electrons, against 0.64, and 0.87 for holes, against 0.92. Without silica, both were about twice as far off as predicting no change. Against internal photoemission, the conduction edges of insulators other than silica lay 0.5 eV too low on silicon, on average, and 0.5 eV too high on germanium. Barriers for holes were 0.7 eV too high on average, and Al₂O₃'s and HfO₂'s on silicon 0.9 to 2.3 eV too high. Nine of the alloy channels weren't compared, SiGe among them. The channel's gap, which the barrier for electrons subtracts, is unchecked, as are the density, the permittivity and the bonds.", "properties": {}}, "caveats": ["The potential feels no long-range field, and it sets where the ions near the interface end up, and so the interface's dipole. Melting eight pairs again in r²SCAN moved their mean barriers by up to 0.7 eV, and the standard errors leave that out.", "A stack has a gap if r²SCAN gives it over 0.3 eV at its one k-point. The others are averaged in, and the mean is unsound if they are the majority.", "By our own rule, a cell is partly crystallised if its cations' strongest Bragg peak is over half a perfect crystal's. Glassy ones have 0.15 to 0.4 of it, and some lie between.", "The hybrid's gaps of these glasses can miss those of real films by about 2 eV either way. Silica's is 9.9 eV against a measured 8.9 (Afanas'ev and Stesmans, 2000)."], "this_stack": {"electron_barrier_ev": 1.872, "hole_barrier_ev": 3.273, "r2scan_gap_at_one_k_point_ev": 1.821}, "mean_of_all_stacks": {"electron_barrier_ev": 2.149, "hole_barrier_ev": 2.997, "percent_with_a_gap": 100.0}, "partly_crystallised": false, "strongest_bragg_peak_of_the_cations": 0.218, "mean_atom_of_the_channel_faces": {"bonds_to_insulator_anions": 2.125, "bonds_to_insulator_cations": 0.125, "bonds_along_the_face": 0.0, "share_with_under_four_bonds": 0.062}, "largest_force_left_ev_angstrom": 0.065, "quench_ps": 13.8, "structure_from_learned_potential": {"lattice_angstrom": [[11.336, 0.0, 0.0], [0.0, 11.336, 0.0], [0.0, 0.0, 30.23]], "sites_fractional": [["Ga", 0.0388, 0.9695, 0.4857], ["Ga", 0.256, 0.2643, 0.4713], ["Ga", 0.0313, 0.523, 0.4684], ["Ga", 0.2587, 0.7518, 0.4545], ["Ga", 0.4872, 0.9507, 0.4694], ["Ga", 0.7529, 0.236, 0.4652], ["Ga", 0.4811, 0.4782, 0.4619], ["Ga", 0.781, 0.7696, 0.4789], ["As", 0.1281, 0.3761, 0.421], ["As", 0.3792, 0.1198, 0.4284], ["As", 0.1215, 0.8798, 0.4187], ["As", 0.3846, 0.6202, 0.4149], ["As", 0.6288, 0.3684, 0.4218], ["As", 0.8933, 0.1144, 0.4272], ["As", 0.6425, 0.8715, 0.4241], ["As", 0.878, 0.6283, 0.4275], ["Ga", 0.9976, 0.2486, 0.3765], ["Ga", 0.2538, 0.0072, 0.3762], ["Ga", 0.9961, 0.7485, 0.3754], ["Ga", 0.2485, 0.4981, 0.3728], ["Ga", 0.4972, 0.2431, 0.3762], ["Ga", 0.7564, 0.0074, 0.3768], ["Ga", 0.5116, 0.7555, 0.3743], ["Ga", 0.7534, 0.5027, 0.3767], ["As", 0.125, 0.125, 0.3281], ["As", 0.375, 0.375, 0.3281], ["As", 0.125, 0.625, 0.3281], ["As", 0.375, 0.875, 0.3281], ["As", 0.625, 0.125, 0.3281], ["As", 0.875, 0.375, 0.3281], ["As", 0.625, 0.625, 0.3281], ["As", 0.875, 0.875, 0.3281], ["Ga", 0.0, 0.0, 0.2813], ["Ga", 0.25, 0.25, 0.2813], ["Ga", 0.0, 0.5, 0.2813], ["Ga", 0.25, 0.75, 0.2813], ["Ga", 0.5, 0.0, 0.2813], ["Ga", 0.75, 0.25, 0.2813], ["Ga", 0.5, 0.5, 0.2813], ["Ga", 0.75, 0.75, 0.2813], ["As", 0.125, 0.375, 0.2344], ["As", 0.375, 0.125, 0.2344], ["As", 0.125, 0.875, 0.2344], ["As", 0.375, 0.625, 0.2344], ["As", 0.625, 0.375, 0.2344], ["As", 0.875, 0.125, 0.2344], ["As", 0.625, 0.875, 0.2344], ["As", 0.875, 0.625, 0.2344], ["Ga", 0.0, 0.25, 0.1875], ["Ga", 0.25, 0.0, 0.1875], ["Ga", 0.0, 0.75, 0.1875], ["Ga", 0.25, 0.5, 0.1875], ["Ga", 0.5, 0.25, 0.1875], ["Ga", 0.75, 0.0, 0.1875], ["Ga", 0.5, 0.75, 0.1875], ["Ga", 0.75, 0.5, 0.1875], ["As", 0.125, 0.125, 0.1406], ["As", 0.375, 0.375, 0.1406], ["As", 0.125, 0.625, 0.1406], ["As", 0.375, 0.875, 0.1406], ["As", 0.625, 0.125, 0.1406], ["As", 0.875, 0.375, 0.1406], ["As", 0.625, 0.625, 0.1406], ["As", 0.875, 0.875, 0.1406], ["Ga", 0.9957, 0.0029, 0.0932], ["Ga", 0.2564, 0.2481, 0.0916], ["Ga", 0.002, 0.4984, 0.0977], ["Ga", 0.252, 0.7516, 0.0927], ["Ga", 0.5026, 0.0002, 0.0896], ["Ga", 0.7467, 0.2503, 0.0933], ["Ga", 0.4984, 0.5019, 0.0914], ["Ga", 0.7503, 0.7522, 0.0958], ["As", 0.132, 0.3881, 0.052], ["As", 0.3823, 0.1298, 0.0386], ["As", 0.1192, 0.8731, 0.0468], ["As", 0.3894, 0.6405, 0.0433], ["As", 0.622, 0.3715, 0.042], ["As", 0.8733, 0.1319, 0.0472], ["As", 0.6454, 0.8777, 0.0459], ["As", 0.8831, 0.6289, 0.0529], ["Ga", 0.0067, 0.2645, 0.0072], ["Ga", 0.2262, 0.0147, 0.0018], ["Ga", 0.0163, 0.7254, 0.0004], ["Ga", 0.2451, 0.5256, 0.0048], ["Ga", 0.5392, 0.2294, 0.9861], ["Ga", 0.7619, 0.0088, 0.9935], ["Ga", 0.5175, 0.7723, 0.9953], ["Ga", 0.7775, 0.4889, 0.0097], ["O", 0.3968, 0.5472, 0.7304], ["O", 0.0217, 0.567, 0.7221], ["O", 0.3973, 0.3542, 0.8267], ["Hf", 0.2286, 0.0676, 0.6598], ["Hf", 0.9639, 0.8787, 0.6635], ["O", 0.5923, 0.3215, 0.6761], ["O", 0.4448, 0.4619, 0.6519], ["O", 0.1659, 0.2383, 0.5178], ["O", 0.9388, 0.8707, 0.6019], ["Hf", 0.332, 0.9162, 0.5494], ["O", 0.7289, 0.2259, 0.5223], ["O", 0.7745, 0.4921, 0.5281], ["O", 0.3637, 0.3827, 0.4923], ["O", 0.45, 0.8998, 0.9664], ["O", 0.6158, 0.417, 0.8471], ["O", 0.6131, 0.5546, 0.6], ["O", 0.7489, 0.1234, 0.6536], ["Hf", 0.9475, 0.1943, 0.8232], ["Hf", 0.023, 0.2567, 0.6451], ["O", 0.759, 0.0062, 0.5654], ["Hf", 0.7417, 0.3597, 0.7201], ["Hf", 0.8613, 0.0943, 0.711], ["O", 0.3286, 0.701, 0.6442], ["O", 0.9279, 0.7535, 0.7865], ["O", 0.5012, 0.0559, 0.7405], ["O", 0.702, 0.6842, 0.7707], ["Al", 0.8971, 0.9444, 0.5549], ["O", 0.5835, 0.7024, 0.9432], ["Hf", 0.7509, 0.1828, 0.5851], ["Al", 0.1637, 0.3763, 0.9303], ["Hf", 0.9016, 0.4446, 0.9235], ["Hf", 0.2773, 0.9201, 0.883], ["O", 0.252, 0.9028, 0.813], ["Hf", 0.3451, 0.9699, 0.7575], ["O", 0.7846, 0.336, 0.899], ["Hf", 0.5425, 0.9877, 0.9228], ["Hf", 0.2207, 0.2428, 0.7504], ["O", 0.1919, 0.9654, 0.9429], ["O", 0.5731, 0.6882, 0.6876], ["O", 0.5116, 0.9623, 0.5299], ["O", 0.5615, 0.1877, 0.8147], ["O", 0.9599, 0.73, 0.9414], ["O", 0.68, 0.7215, 0.521], ["Hf", 0.1252, 0.4349, 0.8341], ["Hf", 0.7871, 0.4413, 0.8334], ["Hf", 0.1718, 0.5974, 0.5471], ["O", 0.0943, 0.6573, 0.5999], ["Hf", 0.6053, 0.9329, 0.5881], ["O", 0.1093, 0.1324, 0.9903], ["O", 0.1948, 0.4397, 0.7722], ["O", 0.6954, 0.166, 0.7348], ["O", 0.2505, 0.7551, 0.5603], ["Al", 0.4122, 0.4262, 0.5452], ["O", 0.1048, 0.8356, 0.873], ["O", 0.2137, 0.0709, 0.7298], ["Al", 0.6544, 0.5807, 0.5414], ["Hf", 0.1033, 0.7784, 0.809], ["O", 0.8399, 0.9252, 0.7066], ["O", 0.9619, 0.3839, 0.8465], ["O", 0.8736, 0.7079, 0.6794], ["Hf", 0.8795, 0.4321, 0.5734], ["O", 0.1976, 0.5251, 0.6674], ["O", 0.7139, 0.8954, 0.938], ["O", 0.6243, 0.0898, 0.9748], ["O", 0.3279, 0.1369, 0.7962], ["O", 0.477, 0.617, 0.8197], ["O", 0.2088, 0.9321, 0.6156], ["O", 0.8398, 0.573, 0.8745], ["O", 0.3061, 0.5065, 0.5768], ["Hf", 0.6467, 0.2423, 0.8757], ["Hf", 0.3123, 0.195, 0.8573], ["O", 0.1974, 0.7266, 0.7586], ["O", 0.3293, 0.9282, 0.691], ["O", 0.0785, 0.5004, 0.9102], ["O", 0.7189, 0.354, 0.6031], ["O", 0.3894, 0.2984, 0.7358], ["Hf", 0.4546, 0.8193, 0.6682], ["O", 0.519, 0.521, 0.5206], ["O", 0.2202, 0.342, 0.878], ["O", 0.7824, 0.5604, 0.9539], ["Al", 0.6213, 0.0817, 0.7775], ["O", 0.4595, 0.8793, 0.8749], ["O", 0.1871, 0.9821, 0.517], ["O", 0.1132, 0.2578, 0.8048], ["O", 0.1598, 0.6372, 0.4828], ["O", 0.5738, 0.1198, 0.6017], ["O", 0.6902, 0.7935, 0.6102], ["O", 0.0112, 0.0595, 0.6714], ["Al", 0.1523, 0.1148, 0.5511], ["O", 0.3658, 0.8424, 0.4861], ["O", 0.1506, 0.6442, 0.977], ["O", 0.7522, 0.5192, 0.6941], ["Hf", 0.7641, 0.7179, 0.9174], ["Hf", 0.0133, 0.5896, 0.6529], ["Al", 0.4701, 0.4115, 0.7071], ["Hf", 0.8594, 0.6272, 0.74], ["O", 0.8909, 0.2811, 0.6962], ["O", 0.897, 0.021, 0.9511], ["O", 0.3971, 0.0796, 0.8951], ["O", 0.1426, 0.1634, 0.6089], ["O", 0.5362, 0.2611, 0.9251], ["O", 0.2726, 0.4086, 0.966], ["O", 0.0248, 0.494, 0.5304], ["O", 0.3288, 0.0979, 0.5639], ["Hf", 0.522, 0.6607, 0.7562], ["Hf", 0.0576, 0.0889, 0.9279], ["O", 0.4483, 0.8122, 0.7475], ["O", 0.9311, 0.0857, 0.8739], ["O", 0.8274, 0.4653, 0.7697], ["O", 0.1742, 0.0955, 0.8743], ["O", 0.6858, 0.0709, 0.8854], ["Hf", 0.4776, 0.7002, 0.8878], ["Hf", 0.5782, 0.1185, 0.6768], ["O", 0.0199, 0.4243, 0.6266], ["O", 0.8453, 0.851, 0.8718], ["O", 0.9149, 0.2503, 0.5896], ["O", 0.2939, 0.7432, 0.9032], ["O", 0.0985, 0.7655, 0.6689], ["O", 0.577, 0.9496, 0.6606], ["Al", 0.3253, 0.547, 0.6351], ["Al", 0.4856, 0.2979, 0.7837], ["Hf", 0.1222, 0.6832, 0.9101], ["O", 0.5792, 0.4031, 0.7546], ["O", 0.9034, 0.8643, 0.5036], ["Al", 0.8176, 0.9877, 0.9004], ["O", 0.0394, 0.2791, 0.9356], ["O", 0.3928, 0.1474, 0.6521], ["O", 0.8968, 0.3876, 0.9871], ["O", 0.9352, 0.1004, 0.7707], ["Al", 0.1977, 0.7759, 0.6202], ["O", 0.4724, 0.3248, 0.5824], ["Al", 0.5771, 0.404, 0.621], ["Hf", 0.7607, 0.8115, 0.8158], ["Hf", 0.7138, 0.6521, 0.6434], ["O", 0.8603, 0.5743, 0.6123], ["Al", 0.4717, 0.4775, 0.8486], ["O", 0.1598, 0.257, 0.6893], ["Al", 0.4284, 0.1765, 0.5951], ["O", 0.6561, 0.7288, 0.8626], ["O", 0.7839, 0.2615, 0.8183], ["O", 0.6918, 0.9575, 0.797], ["Hf", 0.2113, 0.573, 0.7308], ["O", 0.1206, 0.6206, 0.8398], ["O", 0.4417, 0.8651, 0.6021], ["O", 0.9953, 0.0566, 0.5375], ["O", 0.4264, 0.5372, 0.8973]]}, "structure_after_r2scan": {"lattice_angstrom": [[11.336, 0.0, 0.0], [0.0, 11.336, 0.0], [0.0, 0.0, 30.23]], "sites_fractional": [["Ga", 0.0217, 0.9714, 0.4839], ["Ga", 0.2454, 0.2598, 0.4701], ["Ga", 0.0218, 0.5201, 0.4666], ["Ga", 0.2493, 0.7478, 0.4535], ["Ga", 0.4762, 0.9505, 0.4686], ["Ga", 0.7427, 0.235, 0.4644], ["Ga", 0.4709, 0.4732, 0.461], ["Ga", 0.7678, 0.7676, 0.478], ["As", 0.123, 0.3758, 0.4201], ["As", 0.3723, 0.1177, 0.428], ["As", 0.1142, 0.878, 0.4184], ["As", 0.3801, 0.6193, 0.4148], ["As", 0.6224, 0.3681, 0.421], ["As", 0.8892, 0.1155, 0.4279], ["As", 0.635, 0.8726, 0.424], ["As", 0.8705, 0.6278, 0.4268], ["Ga", 0.9956, 0.2468, 0.376], ["Ga", 0.2496, 0.003, 0.3759], ["Ga", 0.993, 0.7456, 0.375], ["Ga", 0.2464, 0.4965, 0.3725], ["Ga", 0.4931, 0.2401, 0.3758], ["Ga", 0.7543, 0.0053, 0.3769], ["Ga", 0.509, 0.7537, 0.3743], ["Ga", 0.7507, 0.5011, 0.3762], ["As", 0.125, 0.125, 0.3281], ["As", 0.375, 0.375, 0.3281], ["As", 0.125, 0.625, 0.3281], ["As", 0.375, 0.875, 0.3281], ["As", 0.625, 0.125, 0.3281], ["As", 0.875, 0.375, 0.3281], ["As", 0.625, 0.625, 0.3281], ["As", 0.875, 0.875, 0.3281], ["Ga", 0.0, 0.0, 0.2813], ["Ga", 0.25, 0.25, 0.2813], ["Ga", 0.0, 0.5, 0.2813], ["Ga", 0.25, 0.75, 0.2813], ["Ga", 0.5, 0.0, 0.2813], ["Ga", 0.75, 0.25, 0.2813], ["Ga", 0.5, 0.5, 0.2813], ["Ga", 0.75, 0.75, 0.2813], ["As", 0.125, 0.375, 0.2344], ["As", 0.375, 0.125, 0.2344], ["As", 0.125, 0.875, 0.2344], ["As", 0.375, 0.625, 0.2344], ["As", 0.625, 0.375, 0.2344], ["As", 0.875, 0.125, 0.2344], ["As", 0.625, 0.875, 0.2344], ["As", 0.875, 0.625, 0.2344], ["Ga", 0.0, 0.25, 0.1875], ["Ga", 0.25, 0.0, 0.1875], ["Ga", 0.0, 0.75, 0.1875], ["Ga", 0.25, 0.5, 0.1875], ["Ga", 0.5, 0.25, 0.1875], ["Ga", 0.75, 0.0, 0.1875], ["Ga", 0.5, 0.75, 0.1875], ["Ga", 0.75, 0.5, 0.1875], ["As", 0.125, 0.125, 0.1406], ["As", 0.375, 0.375, 0.1406], ["As", 0.125, 0.625, 0.1406], ["As", 0.375, 0.875, 0.1406], ["As", 0.625, 0.125, 0.1406], ["As", 0.875, 0.375, 0.1406], ["As", 0.625, 0.625, 0.1406], ["As", 0.875, 0.875, 0.1406], ["Ga", 0.9963, 0.0022, 0.0934], ["Ga", 0.256, 0.2478, 0.0918], ["Ga", 0.0015, 0.4986, 0.0979], ["Ga", 0.2517, 0.7505, 0.0924], ["Ga", 0.5014, 0.9997, 0.0901], ["Ga", 0.7464, 0.2498, 0.0932], ["Ga", 0.4968, 0.5027, 0.0909], ["Ga", 0.7494, 0.7514, 0.096], ["As", 0.1279, 0.3843, 0.0522], ["As", 0.378, 0.1258, 0.0387], ["As", 0.1166, 0.8704, 0.0465], ["As", 0.3859, 0.6403, 0.0421], ["As", 0.6177, 0.3679, 0.0418], ["As", 0.8687, 0.1251, 0.0474], ["As", 0.6386, 0.8728, 0.0465], ["As", 0.881, 0.6279, 0.053], ["Ga", 0.0004, 0.259, 0.0085], ["Ga", 0.2209, 0.0118, 0.0006], ["Ga", 0.0118, 0.7233, 0.0001], ["Ga", 0.2394, 0.5229, 0.0053], ["Ga", 0.5377, 0.2169, 0.9884], ["Ga", 0.7566, 0.9946, 0.9939], ["Ga", 0.5079, 0.7786, 0.9932], ["Ga", 0.7733, 0.4868, 0.0113], ["O", 0.3786, 0.5437, 0.73], ["O", 0.0021, 0.5629, 0.7202], ["O", 0.3803, 0.3477, 0.8242], ["Hf", 0.2088, 0.0653, 0.6581], ["Hf", 0.9428, 0.8744, 0.6629], ["O", 0.5743, 0.3154, 0.6738], ["O", 0.4296, 0.4617, 0.6515], ["O", 0.15, 0.2349, 0.5155], ["O", 0.9204, 0.8663, 0.6011], ["Hf", 0.3154, 0.9144, 0.5472], ["O", 0.7054, 0.2184, 0.5202], ["O", 0.7567, 0.4881, 0.5262], ["O", 0.3533, 0.3776, 0.4908], ["O", 0.4402, 0.9091, 0.9665], ["O", 0.6039, 0.4069, 0.8475], ["O", 0.5962, 0.5514, 0.5987], ["O", 0.7344, 0.1173, 0.652], ["Hf", 0.9426, 0.1887, 0.8252], ["Hf", 0.0027, 0.2554, 0.6421], ["O", 0.7432, 0.0025, 0.5645], ["Hf", 0.7202, 0.3549, 0.7195], ["Hf", 0.8507, 0.0946, 0.7103], ["O", 0.3085, 0.6993, 0.6424], ["O", 0.9118, 0.7437, 0.7864], ["O", 0.4892, 0.0573, 0.7388], ["O", 0.6836, 0.6834, 0.7687], ["Al", 0.8816, 0.9411, 0.5539], ["O", 0.5692, 0.6997, 0.9426], ["Hf", 0.7332, 0.1802, 0.5831], ["Al", 0.1519, 0.3726, 0.9314], ["Hf", 0.89, 0.4386, 0.9246], ["Hf", 0.2646, 0.9153, 0.8817], ["O", 0.2381, 0.9024, 0.8112], ["Hf", 0.3302, 0.9694, 0.7556], ["O", 0.7716, 0.3307, 0.8997], ["Hf", 0.5193, 0.0083, 0.9216], ["Hf", 0.198, 0.2414, 0.7477], ["O", 0.1818, 0.9609, 0.9419], ["O", 0.5518, 0.6866, 0.6858], ["O", 0.4971, 0.963, 0.5291], ["O", 0.5517, 0.1787, 0.814], ["O", 0.9526, 0.7255, 0.9413], ["O", 0.6667, 0.7194, 0.5203], ["Hf", 0.1156, 0.4328, 0.8351], ["Hf", 0.7748, 0.4334, 0.8341], ["Hf", 0.1562, 0.5957, 0.5458], ["O", 0.0764, 0.6542, 0.5985], ["Hf", 0.5889, 0.9307, 0.5869], ["O", 0.106, 0.1312, 0.9892], ["O", 0.1676, 0.4343, 0.7706], ["O", 0.6859, 0.161, 0.734], ["O", 0.2306, 0.7547, 0.5584], ["Al", 0.3962, 0.4243, 0.5439], ["O", 0.0932, 0.8297, 0.8722], ["O", 0.1967, 0.0692, 0.7287], ["Al", 0.6382, 0.5785, 0.5401], ["Hf", 0.087, 0.7733, 0.8088], ["O", 0.8263, 0.9258, 0.7087], ["O", 0.9536, 0.3768, 0.8437], ["O", 0.8523, 0.7049, 0.6789], ["Hf", 0.8629, 0.4312, 0.5713], ["O", 0.1807, 0.522, 0.666], ["O", 0.7161, 0.883, 0.9413], ["O", 0.6236, 0.0805, 0.9767], ["O", 0.327, 0.1428, 0.7913], ["O", 0.4657, 0.6114, 0.8171], ["O", 0.1915, 0.9298, 0.6142], ["O", 0.8297, 0.5632, 0.8745], ["O", 0.2904, 0.5055, 0.5756], ["Hf", 0.6391, 0.2309, 0.8733], ["Hf", 0.2791, 0.1921, 0.8528], ["O", 0.1794, 0.7199, 0.7582], ["O", 0.3114, 0.9257, 0.6899], ["O", 0.0661, 0.4956, 0.9102], ["O", 0.7005, 0.3506, 0.6012], ["O", 0.3613, 0.2963, 0.7315], ["Hf", 0.4351, 0.8179, 0.6658], ["O", 0.5031, 0.5192, 0.5196], ["O", 0.2113, 0.3417, 0.8796], ["O", 0.7737, 0.5574, 0.9549], ["Al", 0.6114, 0.0759, 0.7761], ["O", 0.4492, 0.879, 0.8766], ["O", 0.171, 0.9804, 0.5149], ["O", 0.1183, 0.2476, 0.8096], ["O", 0.1502, 0.6322, 0.4813], ["O", 0.5569, 0.1184, 0.6007], ["O", 0.6718, 0.7908, 0.6101], ["O", 0.9951, 0.0546, 0.6694], ["Al", 0.1367, 0.1122, 0.5496], ["O", 0.355, 0.8413, 0.485], ["O", 0.1454, 0.6418, 0.9767], ["O", 0.7285, 0.5163, 0.694], ["Hf", 0.7517, 0.7134, 0.9178], ["Hf", 0.9945, 0.587, 0.6513], ["Al", 0.4511, 0.4065, 0.7066], ["Hf", 0.8396, 0.6206, 0.739], ["O", 0.8701, 0.28, 0.6928], ["O", 0.8898, 0.0169, 0.9515], ["O", 0.3688, 0.0775, 0.8903], ["O", 0.1249, 0.1617, 0.6071], ["O", 0.5253, 0.2182, 0.9245], ["O", 0.2627, 0.4054, 0.9662], ["O", 0.0083, 0.4934, 0.529], ["O", 0.3114, 0.0959, 0.5625], ["Hf", 0.5038, 0.6612, 0.7541], ["Hf", 0.0451, 0.0831, 0.9284], ["O", 0.4308, 0.8127, 0.7469], ["O", 0.9149, 0.0767, 0.8734], ["O", 0.8051, 0.4589, 0.7694], ["O", 0.1482, 0.0864, 0.8718], ["O", 0.6737, 0.0575, 0.8856], ["Hf", 0.4667, 0.6954, 0.8865], ["Hf", 0.5643, 0.1157, 0.6751], ["O", 0.0029, 0.4225, 0.6244], ["O", 0.8338, 0.8431, 0.8708], ["O", 0.8968, 0.2497, 0.5862], ["O", 0.2843, 0.7383, 0.9018], ["O", 0.0789, 0.7631, 0.6676], ["O", 0.5581, 0.9471, 0.659], ["Al", 0.3088, 0.5449, 0.6341], ["Al", 0.453, 0.2698, 0.7811], ["Hf", 0.1118, 0.6784, 0.9101], ["O", 0.5561, 0.3804, 0.7535], ["O", 0.8894, 0.8635, 0.5022], ["Al", 0.8069, 0.9772, 0.9015], ["O", 0.0272, 0.2745, 0.9343], ["O", 0.3739, 0.1436, 0.6505], ["O", 0.8917, 0.3853, 0.9885], ["O", 0.9346, 0.1138, 0.7683], ["Al", 0.1773, 0.7742, 0.6183], ["O", 0.4536, 0.3229, 0.5818], ["Al", 0.5592, 0.4007, 0.6197], ["Hf", 0.7464, 0.8049, 0.8154], ["Hf", 0.6941, 0.6487, 0.6426], ["O", 0.8416, 0.5711, 0.6115], ["Al", 0.4605, 0.4697, 0.845], ["O", 0.1353, 0.2546, 0.6875], ["Al", 0.4108, 0.1739, 0.5941], ["O", 0.6451, 0.7193, 0.862], ["O", 0.7758, 0.2505, 0.821], ["O", 0.6792, 0.9509, 0.7958], ["Hf", 0.1921, 0.5675, 0.7296], ["O", 0.1103, 0.6162, 0.8398], ["O", 0.4247, 0.8619, 0.6001], ["O", 0.9801, 0.0539, 0.5377], ["O", 0.4182, 0.5311, 0.8942]]}, "definitions": "The barrier for holes is the channel's valence edge less the insulator's, and that for electrons is the insulator's conduction edge less the channel's. By our own rule, the glass's valence edge passes over one filled level for every 20 anions, which in oxides usually puts it 0.2 to 0.7 eV under the highest, and with nitrogen can put it further. Its conduction edge passes over up to as many empty levels that are spread over fewer than ten atoms.", "run_times": ["r²SCAN and HSE06 on the channel's crystal in our DFT code (8 atoms): 46 s on 16 vCPUs (Intel Xeon).", "melt, quench and vibrations of the glass with PET-MAD, 6 runs (114 atoms): 2,317 to 2,909 s each on 4 vCPUs (AMD EPYC).", "r²SCAN relaxation of the glass in our DFT code, 6 runs (114 atoms): 196 to 564 s each on 16 vCPUs (AMD EPYC, Intel Xeon).", "levels of the glass in our DFT code, once with HSE06 and twice with dielectric-dependent PBE0, 6 runs (114 atoms): 466 to 752 s each on 16 vCPUs (AMD EPYC).", "melt and quench of the insulator on the channel with PET-MAD, 10 runs (234 atoms): 671 to 1,952 s each on 16 vCPUs (AMD EPYC, Intel Xeon).", "r²SCAN relaxation of the stack in our DFT code, 10 runs (234 atoms): 262 to 529 s each on 16 vCPUs (AMD EPYC, Intel Xeon)."]}